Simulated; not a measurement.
{"formula": "Ag6AuSn", "space_group": "P-6m2", "property": "plasma frequency and Fermi velocity", "method": {"name": "r²SCAN", "program": "The DFT code and BoltzTraP2 26.3.1", "known_error": "In our tests on 28 metals, its plasma frequencies missed the measured ones by 13% in the median and were mostly too high, most of all in the magnets Fe and FeSn, at 1.7 and 2.6 times the measured."}, "notes": ["BoltzTraP2 interpolated the bands from 728 irreducible k-points. The sums over the Fermi surface are at 300 K, without spin–orbit coupling. The plasma frequency is Drude's, unscreened. All electrons are taken to have one mean free path λ, which isn't calculated. Correlations that make electrons heavier are left out."], "structure": {"cell": {"a": 5.877, "c": 4.821}, "sites": [["Ag", "3j", 0.5023, 0.4977, 0], ["Ag", "3k", 0.8329, 0.1671, 0.5], ["Au", "1a", 0, 0, 0], ["Sn", "1d", "1/3", "2/3", 0.5]], "relaxed_in": "r²SCAN", "starting_structure": "a calculated one from the Alexandria database"}, "values": {"plasma_frequency_eV": 5.75, "rms_fermi_velocity_1e5_m_per_s": 9.65, "resistivity_times_mean_free_path_1e-16_ohm_m2": 14.9, "lowest_plasma_frequency_eV": 5.27, "highest_plasma_frequency_eV": 6.61, "resistivity_times_mean_free_path_along_best_axis_1e-16_ohm_m2": 11.6, "resistivity_times_mean_free_path_along_worst_axis_1e-16_ohm_m2": 17.4}, "ground_state": {"method": "r²SCAN", "program": "dft", "energy_above_hull_meV_per_atom": 20, "magnetic_order": "none"}, "notes_on_the_results": {"notes": ["The plasma frequency is 5.27 eV in the ab plane and 6.61 along c, with a root mean square of 5.75. On their own k-mesh, these sums have 0.24 states per eV and atom at the Fermi level.", "The resistivity times λ is 17.4 × 10⁻¹⁶ Ω m² in the ab plane and 11.6 along c, with a harmonic mean of 14.9."]}, "run_times": {"this_property": ["r²SCAN single point with band energies, 2 runs (8 atoms, 392 k-points): 28 s (bands at 60 k-points) and 39 s (bands at 128 k-points) on 4 vCPUs (Intel Xeon).", "r²SCAN single point with band energies, 5 runs (8 atoms, 392 k-points): from 14 s to 28 s (both of those: bands at 320 k-points) on 16 vCPUs, summing to 99 s.", "BoltzTraP2, band interpolation and Boltzmann transport, 4 runs (8 atoms, 5 bands): from 11 s (60 irreducible k-points) to 16 s (728 irreducible k-points) on 4 vCPUs (Intel Xeon), summing to 50 s.", "Together these used 34 vCPU-minutes."]}}